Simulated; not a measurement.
{"formula": "C15H10N2O", "space_group": "P-1", "property": "relaxed structure and formation energy", "method": {"name": "r²SCAN+rVV10", "program": "dft", "known_error": "On molecular and organic crystals with hydrogen in our tests, none with a Hubbard U, it put 14 formation energies 0.1 eV per atom below their measured enthalpies, and made volumes 5% too small, on average. Its competing phases and elements may have used any of our builds. Put on one zero, their energies agreed within 0.13 meV per atom in nine of ten, but about one magnetic run in fifty ended in another state."}, "notes": ["The hull is built from a list of measured and predicted phases of these elements, in the same method. Most of those were relaxed by a learned potential and then loosely by DFT, which in a few left the potential's cell as it was.", "The formation energy leaves out zero-point energy, which matters with so much hydrogen.", "The cohesive energy is relative to free atoms, and not to free molecules.", "An organic compound can lie far above the hull and still keep, since its bonds change only over high barriers.", "The groups are judged by their atoms' distances, and leave out bonds to metals.", "A label such as C1 counts that element's sites, in the structure's order.", "The formation energy is relative to graphite, H₂ molecules, O₂ molecules and N₂ molecules.", "Our list of phases has no other structure of this formula, so none was compared.", "In a crystal of molecules, the gap in r²SCAN+rVV10 was typically 35 to 45% narrower than by G₀W₀ in our tests."], "values": {"formation_energy_eV_per_atom": 0.029, "energy_above_hull_meV_per_atom": 273, "cohesive_energy_eV_per_atom": 5.38, "band_gap_eV": 3.1, "gap_is_direct": false, "least_direct_gap_eV": 3.15, "density_g_per_cm3": 1.4, "volume_Å3_per_atom": 9.9, "magnetic_order": "none", "covalent_groups_of_non_metals_per_formula_unit": {"C15H10N2O": 1}, "dimensions_of_bonding": 0, "is_polar": false, "nearest_neighbours_Å": {"C–H": 1.08, "C–N": 1.16, "C–O": 1.34, "C–C": 1.38}, "neighbours": {"C1, C2, C3, C5, C8, C9, C14 and C15": "1 H at 1.08 to 1.09 Å and 2 C at 1.38 to 1.40 Å (C–C–C 119 to 121°)", "C4, C10 and C11": "3 C at 1.40 to 1.49 Å", "C6": "2 H at 1.09 Å (110° apart), 1 O at 1.45 Å and 1 C at 1.49 Å (O–C–C 107°)", "C7": "1 O at 1.34 Å and 2 C at 1.40 Å", "C12 and C13": "1 N at 1.16 Å and 1 C at 1.42 Å (N–C–C 177 to 180°)", "H1, H2, H3, H4, H5, H6, H7, H8, H9 and H10": "1 C at 1.08 to 1.09 Å", "O": "2 C at 1.34 and 1.45 Å (119° apart)", "N1 and N2": "1 C at 1.16 Å"}, "lowest_mixture_of_other_formulas": [{"formula": "C", "share_of_atoms": 0.518}, {"formula": "NH3·H2O", "space_group": "Pbca", "share_of_atoms": 0.25, "formation_energy_eV_per_atom": -0.675}, {"formula": "NH3", "space_group": "P2_13", "share_of_atoms": 0.143, "formation_energy_eV_per_atom": -0.365, "structure_is_from": "the Materials Project"}, {"formula": "CH4", "space_group": "I-43m", "share_of_atoms": 0.089, "formation_energy_eV_per_atom": -0.258, "structure_is_from": "the Materials Project"}], "energy_above_that_mixture_meV_per_atom": 273}, "structure": {"cell": {"a": 6.609, "b": 8.778, "c": 9.586, "alpha": 91.95, "beta": 92.56, "gamma": 93.07}, "sites": [["C", "2i", -0.0189, 0.0837, 0.1681], ["C", "2i", 0.0164, 0.201, 0.0772], ["C", "2i", 0.1418, 0.0021, 0.2188], ["C", "2i", 0.2124, 0.2374, 0.0361], ["C", "2i", 0.2375, 0.2691, 0.5533], ["C", "2i", 0.2452, 0.3555, 0.9295], ["C", "2i", 0.2447, 0.3555, 0.6795], ["C", "2i", 0.2404, 0.3405, 0.4278], ["C", "2i", 0.2564, 0.5151, 0.6783], ["C", "2i", 0.2511, 0.5001, 0.4239], ["C", "2i", 0.2594, 0.5867, 0.5506], ["C", "2i", 0.2571, 0.5699, 0.2929], ["C", "2i", 0.2732, 0.7487, 0.5484], ["C", "2i", 0.3379, 0.0379, 0.1786], ["C", "2i", 0.3732, 0.1554, 0.0872], ["H", "2i", 0.1083, 0.7383, 0.9676], ["H", "2i", 0.1714, 0.9467, 0.8019], ["H", "2i", 0.1244, 0.4358, 0.9291], ["H", "2i", 0.1143, 0.9101, 0.289], ["H", "2i", 0.2323, 0.1455, 0.5561], ["H", "2i", 0.2356, 0.2734, 0.3308], ["H", "2i", 0.2642, 0.5848, 0.7738], ["H", "2i", 0.3929, 0.4175, 0.945], ["H", "2i", 0.4625, -0.0264, 0.2182], ["H", "2i", 0.525, 0.1818, 0.0525], ["O", "2i", 0.2399, 0.2747, 0.795], ["N", "2i", 0.2635, 0.6214, 0.1834], ["N", "2i", 0.2845, 0.8804, 0.5459]], "relaxed_in": "r²SCAN+rVV10", "before_relaxation": {"source": "a measured one from the Crystallography Open Database", "space_group": "P-1", "cell": {"a": 6.896, "b": 8.888, "c": 9.834, "alpha": 91.45, "beta": 91.64, "gamma": 92.86}, "sites": [["C", "2i", 0.0109, 0.0896, 0.1647], ["C", "2i", 0.0372, 0.202, 0.0732], ["C", "2i", 0.1653, 0.018, 0.2121], ["C", "2i", 0.2209, 0.2441, 0.0278], ["C", "2i", 0.242, 0.2761, 0.5571], ["C", "2i", 0.2417, 0.3609, 0.9226], ["C", "2i", 0.2439, 0.3614, 0.678], ["C", "2i", 0.2464, 0.3453, 0.4345], ["C", "2i", 0.251, 0.5175, 0.6741], ["C", "2i", 0.253, 0.502, 0.4279], ["C", "2i", 0.2557, 0.587, 0.549], ["C", "2i", 0.2586, 0.5708, 0.2975], ["C", "2i", 0.2636, 0.7487, 0.5457], ["C", "2i", 0.3489, 0.0556, 0.1716], ["C", "2i", 0.3783, 0.1718, 0.0767], ["H", "2i", 0.08, 0.747, 0.968], ["H", "2i", 0.131, 0.948, 0.796], ["H", "2i", 0.135, 0.429, 0.922], ["H", "2i", 0.138, 0.935, 0.281], ["H", "2i", 0.243, 0.167, 0.5645], ["H", "2i", 0.247, 0.2876, 0.3524], ["H", "2i", 0.25, 0.5767, 0.7524], ["H", "2i", 0.362, 0.425, 0.9323], ["H", "2i", 0.466, 0.023, 0.188], ["H", "2i", 0.499, 0.204, 0.0473], ["O", "2i", 0.2381, 0.2814, 0.7927], ["N", "2i", 0.2632, 0.6206, 0.1917], ["N", "2i", 0.2695, 0.8769, 0.5433]]}}, "measured": ["Measured at an unlisted temperature: a = 6.896 Å, b = 8.888 Å, c = 9.834 Å, α = 91.45°, β = 91.64° and γ = 92.86° (Acta Crystallographica E, 2004; COD 2203033). The relaxed volume is 7.8% smaller. In the measured cell, the relaxed fractional coordinates put every atom but H within 0.23 Å of its measured place, and every H within 0.54 Å. A measured place of H is often rough, above all where it was found with X-rays, which hardly see H and put it too near the atom that it is bonded to. One C atom's 2 nearest C in the measured crystal lie at a mean of 1.36 Å, and in the relaxed one the same atoms lie at a mean of 1.39 Å. Either the calculation or the measurement may be at fault, since published coordinates are often much less sure than the cell."], "notes_on_the_results": {"notes": ["DFT reaches this structure both by itself and after a learned potential has taken the relaxation's first steps. No distortion of lower symmetry was looked for, except any that an order of spins or orbitals brings, so the crystal may be unstable against one.", "Its volume ends 8% smaller than in the measured structure from which it began. The calculation leaves out thermal and zero-point expansion.", "The strongest bonds, judged by their lengths, form separate C₁₅H₁₀ON₂ groups, and the shortest contact between those is H–H at 2.18 Å. Between atoms other than H it is C–N at 3.31 Å.", "No moments survive from a start with parallel spins.", "The band gap is indirect, from the zone-boundary point k = (0, 0.5, −0.5) to the zone-boundary point k = (−0.5, 0.5, 0.5). The least direct gap lies at the zone-boundary point k = (0, 0, 0.5). Here k is in the reciprocal axes of the conventional cell."]}, "run_times": {"relaxation_and_ground_state": ["The learned potential PET-MAD, first guess at the structure, which DFT may not use (56 atoms): 31 s on 4 vCPUs (AMD EPYC).", "r²SCAN+rVV10 single point, 2 runs (56 atoms, 16 k-points, spin-polarised): 9 to 13 s each on 16 vCPUs (AMD EPYC).", "r²SCAN+rVV10 relaxation, 5 runs (56 atoms): from 11 s (20 k-points, 2 steps) to 22 s (12 k-points, 7 steps) on 16 vCPUs (AMD EPYC), summing to 92 s.", "r²SCAN+rVV10 single point with band energies, 2 runs (56 atoms, 20 k-points): 13 s (bands at 39 k-points) and 16 s (bands at 86 k-points) on 16 vCPUs (AMD EPYC).", "Together these used 40 vCPU-minutes."]}}